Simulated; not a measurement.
{"material": "amorphous SiO₂/largely crystalline HfO₂ with an oxide layer of Ac, at 10.9×10¹⁴ cations/cm²", "family": "thinner and thicker dipole layers between amorphous silica and largely crystalline hafnia", "design": {"dopant": "Ac", "codopant": null, "share": 50, "cations": 12}, "added_cations_1e14_per_cm2": {"Ac": 10.88}, "method": "Learned potentials made this structure. NEP89 quenched the two films, and PET-MAD relaxed them, and then, with every mass set to 25 u, melted the middle of the stack at 5000 K, held it at 3200 K for 4.5 ps, cooled it to 1400 K in 9 ps and then to 100 K, and relaxed it. r²SCAN at 500 eV (PAW, Γ point, dipole correction) then relaxed it for up to 12 steps, towards 0.12 eV/Å. Atoms tagged 0 stayed where the potentials put them, and those tagged 2 moved as one body. The undoped stacks' and crystalline oxides' values were calculated beforehand in the DFT code, with the same PAW files. A threshold shift is the vacuum step of a blank, which is the same stack with a layer of HfO₂, less this stack's. The blank's layer has as many cations as this one. What HSE06 adds to the blank is taken from a blank with eight. No cell was tested for whether bonds still join the silica to the hafnia.", "check_against_measurements": "At this dose the method failed its check. With La, Al and Y, mean shifts from the blank were 0.37 V off, where predicting no shift gives 0.29, though the three came out in the measured order. From the stack with no layer, which wasn't the check's zero, they were 0.20 V off. The measured values were interpolated or scaled from other doses, and the other elements and quantities are unchecked at this one. No measured shift was compared for Ac.", "limits": "There is no silicon channel, gate metal or fixed charge, and the layer was put at the interface by hand. The potentials have no explicit long-range electrostatics. PET-MAD's energies favour large dipoles more than r²SCAN's do, so it probably exaggerates differences between layers. The slab's free faces can set its gap. The melt's height is fixed by an assumed volume for each oxide, which the added thickness mostly repeats.", "note": "This is one small glass. Its step scatters from glass to glass by 0.6 to 1.2 V, depending on the layer, so only the mean of many is a prediction. A state's shares are as the DFT code divides it among the atoms, and another division would give other shares.", "zero_of_the_shifts": "The blank only adds HfO₂ to HfO₂, which should shift nothing, yet its vacuum step lies 0.41 ± 0.05 V from that of the stack with no layer, for an unknown cause. So the zero of these shifts is unsure by about that much, and those from the blank were mostly more negative than the measured ones.", "threshold_shift_of_all_cells_V": {"mean": -0.761, "standard_error": 0.081, "cells": 127, "mean_from_the_stack_with_no_layer": -0.349}, "r2SCAN": {"vacuum_step_hafnia_less_silica_eV": -1.345, "slab_gap_eV": 3.671, "highest_filled_state_shares": {"O": 0.93, "Si": 0.0, "Hf": 0.01, "Ac": 0.05}, "lowest_empty_state_shares": {"O": 0.63, "Si": 0.02, "Hf": 0.11, "Ac": 0.24}, "threshold_shift_V": -0.484, "largest_force_left_eV_per_angstrom": 0.124, "dopants": {"Ac": {"effective_coordination_number": 5.56, "oxygen_bond_angstrom": 2.527, "share_of_its_oxygens_on_Si": 0.41, "share_of_its_oxygens_on_Hf": 0.38}}, "Si_O_Si_bridges": 42, "oxygens_on_one_Si": 12, "O_O_bonds": 0}, "structure_from_the_learned_potentials": {"cell_angstrom": [10.5, 10.5, 32.0], "elements": "O Si O O O O Si O O O Si O O O Si O O Si O Si O Si O O O Si O Si Si O Si Si O O O O Si O O O O O Si O O O O O Si Si Si Si O O O O O O O O Si O O Si Si Si O O Si O Si O O Hf O Hf Hf Hf Hf O Hf O Hf Hf O O Hf O Hf O Hf O Hf O O Hf O O O Hf O Hf O O O O O O O O O O Hf O O O O O O O O O O O Hf Hf Hf O Hf O O Hf O O O O Hf O Hf O Hf O O O Ac O O Ac Ac Ac Ac O O O O Ac O Ac O O O O O O O Ac Ac Ac O O O Ac Ac O", "tags": "010100001001101001000101011101000010001111011110110101011011111010010011112211221221121212112222111112212221122121222111122212211112121112222121111111111111111111111111111111", "positions_angstrom": [[2.121, 7.28, 5.481], [6.409, 9.232, 10.09], [10.264, 1.556, 8.216], [9.386, 2.587, 16.41], [2.691, 8.242, 7.97], [8.355, 8.876, 7.035], [4.831, 10.38, 6.365], [0.05, 10.174, 6.255], [3.345, 4.719, 11.855], [6.27, 8.581, 8.603], [0.687, 0.964, 6.992], [4.409, 7.086, 12.821], [1.457, 2.564, 10.169], [10.127, 7.461, 5.852], [1.406, 7.824, 11.631], [0.096, 8.623, 8.268], [5.405, 4.219, 6.631], [6.096, 4.645, 10.016], [1.073, 3.748, 7.821], [0.381, 2.865, 8.975], [3.674, 9.359, 5.786], [8.927, 4.992, 10.415], [3.021, 3.514, 5.958], [7.803, 8.679, 10.835], [0.8, 4.905, 5.497], [4.558, 5.478, 12.513], [8.439, 1.686, 11.198], [8.658, 5.57, 13.401], [0.868, 6.426, 6.065], [5.834, 5.297, 11.493], [1.425, 3.586, 6.245], [3.498, 0.993, 8.587], [4.831, 1.484, 5.89], [4.603, 10.494, 7.957], [6.432, 0.352, 10.235], [6.742, 6.724, 6.874], [9.913, 8.779, 6.806], [4.023, 2.496, 8.189], [3.095, 0.635, 10.132], [3.234, 6.206, 15.942], [0.412, 0.585, 11.364], [4.745, 4.87, 14.047], [6.857, 8.356, 7.117], [1.4, 6.663, 12.718], [2.455, 3.843, 14.829], [9.946, 3.918, 9.804], [8.724, 4.654, 12.004], [1.055, 6.288, 7.683], [3.704, 4.752, 15.341], [9.023, 7.777, 11.39], [1.317, 7.613, 8.573], [9.587, 1.077, 12.231], [0.813, 2.128, 5.842], [9.428, 6.538, 10.42], [2.126, 0.716, 7.735], [2.622, 8.872, 11.986], [2.478, 1.723, 12.478], [6.137, 9.443, 6.121], [6.158, 3.004, 10.202], [1.583, 7.287, 10.119], [4.219, 8.609, 12.28], [10.044, 2.292, 13.223], [6.211, 1.809, 12.585], [5.452, 5.758, 7.244], [6.782, 1.73, 11.074], [3.242, 7.932, 6.453], [4.287, 6.706, 6.637], [5.144, 8.711, 10.954], [4.372, 2.923, 6.646], [5.309, 5.519, 8.851], [1.888, 1.246, 11.069], [7.607, 4.986, 9.548], [4.436, 2.127, 22.325], [7.8, 5.751, 20.837], [2.609, 3.436, 24.498], [4.359, 4.851, 24.984], [4.401, 5.908, 21.18], [9.529, 3.182, 22.231], [4.359, 10.098, 24.997], [6.113, 5.963, 24.704], [5.956, 8.681, 22.412], [9.608, 3.433, 24.502], [0.859, 4.848, 24.984], [2.605, 8.526, 22.418], [2.541, 4.538, 20.861], [2.609, 0.711, 24.701], [9.84, 8.683, 22.44], [4.358, 8.724, 26.469], [0.73, 1.088, 20.137], [7.855, 3.475, 26.457], [4.23, 0.62, 20.989], [4.311, 5.79, 19.104], [9.61, 2.182, 26.086], [2.608, 8.684, 24.514], [4.355, 3.479, 26.455], [0.86, 10.096, 24.997], [0.705, 2.057, 22.2], [9.182, 7.158, 21.248], [2.586, 1.864, 20.638], [0.855, 5.911, 21.131], [4.852, 1.482, 19.259], [7.861, 4.848, 24.987], [0.858, 6.282, 26.515], [7.9, 9.568, 22.688], [4.36, 1.04, 26.514], [6.106, 3.438, 24.5], [6.106, 8.686, 24.514], [9.645, 4.58, 20.73], [7.859, 4.619, 22.756], [0.86, 1.038, 26.516], [0.862, 3.477, 26.455], [9.835, 9.958, 20.851], [2.609, 7.429, 26.093], [4.342, 4.623, 22.825], [7.864, 6.282, 26.518], [9.609, 0.705, 24.706], [6.111, 0.711, 24.704], [7.812, 5.903, 18.829], [0.903, 10.214, 18.662], [2.66, 7.08, 20.865], [0.982, 9.815, 22.9], [9.61, 5.961, 24.7], [9.607, 8.682, 24.512], [4.359, 6.284, 26.513], [6.09, 3.318, 22.45], [7.858, 10.096, 24.999], [6.109, 2.186, 26.084], [7.866, 10.322, 18.894], [2.458, 3.162, 22.358], [4.656, 8.462, 17.867], [2.847, 9.669, 20.665], [2.61, 2.187, 26.083], [9.39, 1.961, 20.34], [2.608, 5.963, 24.699], [6.049, 10.115, 20.934], [4.309, 9.913, 22.84], [8.052, 0.395, 20.789], [7.859, 1.037, 26.519], [9.611, 7.429, 26.093], [0.859, 8.724, 26.469], [6.111, 7.432, 26.095], [4.349, 7.396, 22.643], [7.854, 8.723, 26.471], [0.803, 4.524, 22.805], [3.427, 3.329, 18.641], [6.037, 4.471, 20.811], [3.225, 0.997, 16.288], [4.223, 1.528, 14.143], [1.253, 4.079, 12.585], [5.852, 10.483, 17.572], [0.865, 0.906, 16.51], [1.064, 2.475, 18.535], [4.761, 9.63, 13.42], [6.298, 7.1, 21.146], [0.886, 7.318, 22.571], [9.291, 8.256, 18.075], [0.647, 6.479, 19.21], [9.77, 4.333, 18.033], [6.445, 0.77, 15.306], [4.596, 4.059, 16.526], [10.089, 5.284, 14.078], [10.415, 8.534, 11.697], [7.643, 2.023, 22.137], [8.859, 0.042, 13.258], [8.492, 7.158, 12.859], [7.139, 9.236, 14.207], [2.499, 8.17, 18.715], [5.762, 6.43, 17.33], [7.517, 5.091, 14.39], [7.267, 8.446, 16.492], [9.956, 6.288, 16.772], [7.998, 2.662, 14.555], [0.964, 6.988, 15.152], [0.326, 8.996, 16.291]]}, "structure_after_r2SCAN": {"cell_angstrom": [10.5, 10.5, 32.0], "elements": "O Si O O O O Si O O O Si O O O Si O O Si O Si O Si O O O Si O Si Si O Si Si O O O O Si O O O O O Si O O O O O Si Si Si Si O O O O O O O O Si O O Si Si Si O O Si O Si O O Hf O Hf Hf Hf Hf O Hf O Hf Hf O O Hf O Hf O Hf O Hf O O Hf O O O Hf O Hf O O O O O O O O O O Hf O O O O O O O O O O O Hf Hf Hf O Hf O O Hf O O O O Hf O Hf O Hf O O O Ac O O Ac Ac Ac Ac O O O O Ac O Ac O O O O O O O Ac Ac Ac O O O Ac Ac O", "tags": "010100001001101001000101011101000010001111011110110101011011111010010011112211221221121212112222111112212221122121222111122212211112121112222121111111111111111111111111111111", "positions_angstrom": [[2.121, 7.28, 5.481], [6.396, 9.262, 10.06], [10.264, 1.556, 8.216], [9.457, 2.397, 16.206], [2.691, 8.242, 7.97], [8.355, 8.876, 7.035], [4.831, 10.38, 6.365], [0.05, 10.174, 6.255], [3.294, 4.988, 11.383], [6.27, 8.581, 8.603], [0.687, 0.964, 6.992], [4.439, 7.116, 12.692], [1.503, 2.548, 10.107], [10.127, 7.461, 5.852], [1.372, 7.868, 11.578], [0.096, 8.623, 8.268], [5.405, 4.219, 6.631], [6.145, 4.613, 9.928], [1.073, 3.748, 7.821], [0.381, 2.865, 8.975], [3.674, 9.359, 5.786], [8.888, 4.986, 10.349], [3.021, 3.514, 5.958], [7.767, 8.702, 10.82], [0.8, 4.905, 5.497], [4.515, 5.547, 12.198], [8.532, 1.642, 10.961], [8.589, 5.598, 13.323], [0.868, 6.426, 6.065], [5.901, 5.334, 11.357], [1.425, 3.586, 6.245], [3.498, 0.993, 8.587], [4.831, 1.484, 5.89], [4.603, 10.494, 7.957], [6.466, 0.372, 10.077], [6.742, 6.724, 6.874], [9.913, 8.779, 6.806], [4.023, 2.496, 8.189], [3.16, 0.632, 10.125], [3.667, 6.294, 15.692], [0.513, 0.524, 11.239], [4.66, 4.71, 13.611], [6.857, 8.356, 7.117], [1.344, 6.712, 12.654], [2.346, 4.214, 14.73], [10.0, 3.94, 9.836], [8.544, 4.676, 11.906], [1.055, 6.288, 7.683], [3.833, 4.812, 15.039], [9.005, 7.782, 11.312], [1.317, 7.613, 8.573], [9.674, 1.076, 12.037], [0.813, 2.128, 5.842], [9.367, 6.539, 10.331], [2.126, 0.716, 7.735], [2.586, 8.913, 11.912], [2.537, 1.815, 12.424], [6.137, 9.443, 6.121], [6.196, 2.983, 10.115], [1.585, 7.269, 10.095], [4.176, 8.658, 12.232], [10.133, 2.344, 12.931], [6.359, 1.729, 12.452], [5.452, 5.758, 7.244], [6.875, 1.71, 10.932], [3.242, 7.932, 6.453], [4.287, 6.706, 6.637], [5.11, 8.815, 10.911], [4.372, 2.923, 6.646], [5.309, 5.519, 8.851], [1.957, 1.258, 11.046], [7.644, 4.898, 9.372], [4.639, 2.129, 22.012], [7.984, 5.799, 20.513], [2.818, 3.434, 24.123], [4.568, 4.848, 24.609], [4.62, 5.897, 20.734], [9.708, 3.22, 21.883], [4.567, 10.096, 24.623], [6.322, 5.96, 24.329], [6.149, 8.681, 22.029], [9.816, 3.43, 24.127], [1.067, 4.846, 24.609], [2.817, 8.511, 22.004], [2.762, 4.498, 20.479], [2.817, 0.708, 24.327], [10.03, 8.708, 22.06], [4.566, 8.722, 26.094], [0.891, 1.154, 19.832], [8.064, 3.473, 26.082], [4.443, 0.628, 20.658], [4.536, 5.72, 18.72], [9.818, 2.18, 25.711], [2.817, 8.682, 24.139], [4.564, 3.476, 26.08], [1.069, 10.094, 24.623], [0.887, 2.112, 21.863], [9.238, 7.349, 20.78], [2.787, 1.822, 20.317], [1.158, 5.863, 20.713], [5.147, 1.532, 19.01], [8.07, 4.846, 24.612], [1.067, 6.28, 26.14], [8.084, 9.595, 22.38], [4.568, 1.037, 26.139], [6.315, 3.436, 24.125], [6.315, 8.684, 24.139], [9.838, 4.66, 20.446], [8.051, 4.657, 22.438], [1.068, 1.036, 26.141], [1.07, 3.475, 26.08], [10.044, 10.094, 20.623], [2.818, 7.427, 25.718], [4.543, 4.64, 22.462], [8.073, 6.28, 26.143], [9.817, 0.703, 24.332], [6.32, 0.708, 24.329], [7.959, 5.868, 18.551], [1.099, 10.234, 18.47], [2.884, 7.051, 20.48], [1.21, 9.81, 22.555], [9.819, 5.958, 24.325], [9.816, 8.68, 24.138], [4.568, 6.281, 26.138], [6.273, 3.331, 22.078], [8.066, 10.094, 24.625], [6.318, 2.184, 25.71], [8.203, 10.34, 18.629], [2.685, 3.161, 21.98], [4.901, 8.469, 17.557], [3.143, 9.63, 20.31], [2.818, 2.185, 25.708], [9.523, 2.062, 20.022], [2.816, 5.96, 24.324], [6.266, 10.101, 20.566], [4.527, 9.924, 22.5], [8.25, 0.44, 20.49], [8.068, 1.035, 26.144], [9.819, 7.426, 25.718], [1.068, 8.722, 26.094], [6.32, 7.429, 25.72], [4.539, 7.408, 22.264], [8.063, 8.72, 26.096], [1.048, 4.553, 22.464], [3.599, 3.171, 18.141], [6.271, 4.469, 20.462], [3.263, 1.29, 16.25], [4.368, 1.657, 14.107], [1.289, 4.16, 12.358], [6.17, 10.44, 17.383], [0.916, 0.796, 16.297], [1.168, 2.48, 18.26], [4.68, 9.666, 13.382], [6.454, 7.108, 20.782], [1.051, 7.336, 22.093], [9.463, 8.087, 17.876], [0.855, 6.409, 18.837], [9.812, 4.177, 17.824], [6.532, 0.846, 15.129], [4.768, 3.91, 16.024], [10.024, 5.168, 13.881], [10.385, 8.568, 11.549], [7.838, 2.056, 21.861], [8.962, 0.083, 13.098], [8.504, 7.182, 12.778], [7.145, 9.304, 13.936], [2.7, 8.184, 18.259], [5.998, 6.437, 16.887], [7.437, 5.2, 14.341], [7.479, 8.489, 16.198], [9.917, 6.129, 16.534], [8.107, 2.68, 14.321], [1.132, 6.688, 15.084], [0.815, 8.743, 16.283]]}, "run_times": ["melt and quench of 2 cells with the learned potential PET-MAD, 64 runs (174 atoms): 2,699 to 5,147 s each on 4 vCPUs (AMD EPYC, Intel Xeon).", "r²SCAN relaxation, 128 runs (174 atoms): 419 to 4,135 s each on 16 vCPUs (AMD EPYC, Intel Xeon).", "a step, with no result as it stopped with an error, 8 runs: 7 to 9 s each on 16 vCPUs (AMD EPYC, Intel Xeon)."]}